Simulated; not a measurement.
{"formula": "Ag2AuSn4", "space_group": "C2/m", "property": "electric field gradients and quadrupole couplings", "method": {"name": "r²SCAN", "program": "dft", "known_error": "These runs use's own PAW data, which differ from the ground state's."}, "notes": ["The gradients are for atoms at rest. Vzz is the tensor's principal value of largest size. A coupling is the size of eQVzz/h, for the isotope's tabulated quadrupole moment Q (Stone, IAEA, INDC(NDS)-0833, 2021). A site's number counts its element's sites in the structure's order.", "Spin–orbit coupling is left out, which can move the gradients at and beside Au and Sn. In our tests it moved some heavy elements' by next to nothing, and Bi's in Bi₂Se₃ by over half.", "The remaining notes are on the crystal's structure and ground state.", "r²SCAN puts grey tin, the reference for Sn, about 0.1 eV per atom too far below white tin, the metal (against the real difference in Mehl et al., arXiv:2010.07168). So a metal's formation energy can be about 0.1 eV too high for each Sn atom, as our fit to measured intermetallics also finds, with a wide scatter. That changes its energy above the hull only where elemental Sn is a competing phase."], "caution": "Some of these results are doubtful; see the notes after them.", "values": {"sites": {"Ag": {"Vzz_1e21_V_per_m2": 1.1, "asymmetry": 0.35}, "Au": {"Vzz_1e21_V_per_m2": -1.95, "asymmetry": 0.91, "Vzz_axis": "along b", "isotope": "197Au", "quadrupole_coupling_size_MHz": 25.8, "highest_NQR_line_MHz": 14.6}, "Sn1": {"Vzz_1e21_V_per_m2": -5.44, "asymmetry": 0.24}, "Sn2": {"Vzz_1e21_V_per_m2": 7.6, "asymmetry": 0.1}}}, "structure": {"cell": {"a": 13.224, "b": 4.442, "c": 5.832, "beta": 106.69}, "sites": [["Ag", "4i", 0.2178, 0, 0.343], ["Au", "2a", 0, 0, 0], ["Sn", "4i", 0.1769, 0, 0.8273], ["Sn", "4i", 0.4422, 0, 0.6854]], "relaxed_in": "r²SCAN", "starting_structure": "a calculated one from the Alexandria database"}, "ground_state": {"method": "r²SCAN", "program": "dft", "energy_above_hull_meV_per_atom": 71, "magnetic_order": "none"}, "notes_on_the_results": {"notes": ["At Au, a coarser mesh of k-points changes the gradient by 10%.", "By Löwdin's projections in the DFT code, Au's d orbitals hold 9.60 electrons, and dxy + dx²−y² − (dxz + dyz)/2 − dz² is +0.02, with z along the axis of Vzz. These counts move charge from anions to cations, so they compare only between sites with like neighbours, and to about 0.03 electron. A positive imbalance makes Vzz more positive, but uneven p orbitals, which aren't counted, often outweigh it.", "The gradient at Au is less sure than the known error says. Those of linear gold(I) were 11 to 38% too small, and those of square-planar gold(III) up to 1.9 mm/s off, most of all where the measured one is near zero.", "At Ag, Sn1 and Sn2, a coarser mesh of k-points may change the gradient by up to a quarter, or by 0.04 × 10²¹ V/m² where it is small.", "Where the asymmetry is near 1, Vzz's sign and axis say little."]}, "run_times": {"this_property": ["r²SCAN single point with electric field gradients (7 atoms, 2,520 k-points): 60 s on 16 vCPUs (Intel Xeon).", "r²SCAN single point with electric field gradients on a coarser k-mesh as a check (7 atoms, 1,296 k-points): 64 s on 4 vCPUs (Intel Xeon).", "r²SCAN single point (7 atoms, 576 k-points): 13 s on 16 vCPUs (AMD EPYC).", "Together these used 24 vCPU-minutes."]}}